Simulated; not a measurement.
{"formula": "Ca2TaPt3Si4", "space_group": "P-4m2", "property": "orbital make-up of the electronic states", "method": {"name": "r²SCAN, with Löwdin's projections of the states", "program": "our DFT code", "known_error": "In our tests on 61 crystals, our DFT code and VASP agreed within 0.05 eV on a centre and 1 point on a share nine times in ten, but another choice of orbitals often changes a share by 10 to 60% of itself, and typically moves a centre by 0.1 eV, or by 0.3 for an early metal's d and 0.7 for a metal's p."}, "notes": ["Our DFT code projects the states on free atoms' orbitals, made orthogonal by Löwdin's method, and our own script averages over energy, so counts and shares are approximate.", "A shell's centre is the mean energy of the middle 80% of its filled states, over all its element's atoms, and its marks are the means around their 10% and 90% points. Its count includes its share of the bonds, so a formally empty shell has one too.", "Energies are from the Fermi level, and states are counted down to −12 eV, or −17 for Ta 5d and Si 3p. A shell may have gaps between its marks, so its centre is a mean and needn't be a level. Weight in a distant band can pull a mark far out, and the centre too.", "Densities of states are of both spins, and are converged to about 5%, except beside narrow peaks and in dips. Those at the Fermi level are averaged over about 0.1 eV, so beside a steep edge they take in its tail.", "The rest of the states lies in shells that aren't named, such as most elements' outer s, or in no orbital, as between the atoms. Most metals' empty p shells aren't projected on, so their neighbours' counts and shares take in part of that weight.", "The empty d shell of Ca is projected on for the shares, and not for the counts.", "The d shell of Ca is wide enough to take in part of the neighbours' states, so its weight at the Fermi level can be too high.", "These states are calculated without spin–orbit coupling, which would split Pt 5d and Ta 5d."], "structure": {"cell": {"a": 4.11, "c": 10.591}, "sites": [["Ca", "2g", 0, 0.5, 0.2573], ["Ta", "1a", 0, 0, 0], ["Pt", "1b", 0.5, 0.5, 0], ["Pt", "2g", 0, 0.5, 0.6218], ["Si", "1c", 0.5, 0.5, 0.5], ["Si", "1d", 0, 0, 0.5], ["Si", "2g", 0, 0.5, 0.8547]], "relaxed_in": "r²SCAN", "starting_structure": "a calculated one from the Alexandria database"}, "values": {"filled_shells": {"Ta 5d": {"electrons_per_atom": 4.2, "centre_eV": -2.39, "lower_mark_eV": -6.3, "upper_mark_eV": -0.5}, "Pt 5d": {"electrons_per_atom": 9.0, "centre_eV": -4.38, "lower_mark_eV": -6.3, "upper_mark_eV": -2.1}, "Si 3p": {"electrons_per_atom": 3.1, "centre_eV": -3.69, "lower_mark_eV": -7.1, "upper_mark_eV": -0.8}}, "states_at_the_fermi_level_per_eV_per_atom": 0.39, "mean_states_per_eV_per_atom_in_ranges_from_the_fermi_level": {"−1.5 to 0 eV": 0.48, "−0.3 to 0 eV": 0.33, "0 to 0.3 eV": 0.34, "0 to 1.5 eV": 0.37}, "shares_at_the_fermi_level_percent": {"Si 3p": 32, "Ta 5d": 23, "Pt 5d": 20, "Ca 3d": 13, "the rest": 12}, "states_at_the_fermi_level_per_eV_per_atom_of_its_element": {"Ca 3d": 0.26, "Ta 5d": 0.89, "Pt 5d": 0.26, "Si 3p": 0.31}}, "ground_state": {"method": "r²SCAN", "program": "our DFT code", "energy_above_hull_meV_per_atom": 72, "magnetic_order": "none"}, "notes_on_the_results": {"notes": ["Within 1.5 eV of the Fermi level the density of states, per eV and atom and averaged over about 0.1 eV, is highest (0.57) at the upper end of that range. Within 1.5 eV of the Fermi level it is lowest (0.24) at +1.20 eV."]}, "run_times": {"this_property": ["Our DFT code, r²SCAN single point with density of states, 2 runs (10 atoms, 324 k-points, 1,792-point k-mesh for the density of states): 19 to 32 s each on 16 vCPUs.", "Of these, the runs added for the analysis of the shells (methods run: r²SCAN) used 5.1 vCPU-minutes.", "Of these, the runs added for the analysis of the Fermi level (methods run: r²SCAN) used 8.5 vCPU-minutes.", "A calculation may also rest on runs that weren't added for it."]}}